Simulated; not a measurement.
{"formula": "Ba4SrInAl5", "space_group": "P-6m2", "property": "orbital make-up of the electronic states", "method": {"name": "r²SCAN, with Löwdin's projections of the states", "program": "our DFT code", "known_error": "In our tests on 61 crystals, our DFT code and VASP agreed within 0.05 eV on a centre and 1 point on a share nine times in ten, but another choice of orbitals often changes a share by 10 to 60% of itself, and typically moves a centre by 0.1 eV, or by 0.3 for an early metal's d and 0.7 for a metal's p."}, "notes": ["Our DFT code projects the states on free atoms' orbitals, made orthogonal by Löwdin's method, and our own script averages over energy, so counts and shares are approximate.", "A shell's centre is the mean energy of the middle 80% of its filled states, over all its element's atoms, and its marks are the means around their 10% and 90% points. Its count includes its share of the bonds, so a formally empty shell has one too.", "Energies are from the Fermi level, and states are counted down to −17 eV. A shell may have gaps between its marks, so its centre is a mean and needn't be a level. Weight in a distant band can pull a mark far out, and the centre too.", "Densities of states are of both spins, and are converged to about 5%, except beside narrow peaks and in dips. Those at the Fermi level are averaged over about 0.1 eV, so beside a steep edge they take in its tail.", "The rest of the states lies in shells that aren't named, such as most elements' outer s, or in no orbital, as between the atoms. Most metals' empty p shells aren't projected on, so their neighbours' counts and shares take in part of that weight.", "The empty d shells of Ba and Sr are projected on for the shares, and not for the counts.", "The d shells of Ba and Sr are wide enough to take in part of the neighbours' states, so their weight at the Fermi level can be too high.", "These states are calculated without spin–orbit coupling, which would split Ba 5p and In 5p."], "structure": {"cell": {"a": 6.08, "c": 11.084}, "sites": [["Ba", "2g", 0, 0, 0.3279], ["Ba", "2h", "1/3", "2/3", 0.1999], ["Sr", "1e", "2/3", "1/3", 0], ["In", "1a", 0, 0, 0], ["Al", "2i", "2/3", "1/3", 0.3244], ["Al", "3k", 0.4873, 0.5127, 0.5]], "relaxed_in": "r²SCAN", "starting_structure": "a calculated one from the Open Quantum Materials Database"}, "values": {"filled_shells": {"Ba 5p": {"electrons_per_atom": 6.0, "centre_eV": -14.11, "lower_mark_eV": -14.5, "upper_mark_eV": -13.6}, "In 5s": {"electrons_per_atom": 1.6, "centre_eV": -4.75, "lower_mark_eV": -5.0, "upper_mark_eV": -4.1}, "In 5p": {"electrons_per_atom": 3.5, "centre_eV": -0.54, "lower_mark_eV": -1.6, "upper_mark_eV": -0.1}, "Al 3p": {"electrons_per_atom": 2.6, "centre_eV": -2.22, "lower_mark_eV": -6.7, "upper_mark_eV": -0.5}}, "states_at_the_fermi_level_per_eV_per_atom": 0.75, "mean_states_per_eV_per_atom_in_ranges_from_the_fermi_level": {"−1.5 to 0 eV": 0.72, "−0.3 to 0 eV": 0.76, "0 to 0.3 eV": 0.5, "0 to 1.5 eV": 0.57}, "shares_at_the_fermi_level_percent": {"Ba 5d": 30, "Al 3p": 27, "In 5p": 26, "Sr 4d": 10, "the rest": 7}, "states_at_the_fermi_level_per_eV_per_atom_of_its_element": {"Ba 5d": 0.61, "Sr 4d": 0.8, "In 5s": 0.011, "In 5p": 2.1, "Al 3p": 0.45}}, "ground_state": {"method": "r²SCAN", "program": "our DFT code", "energy_above_hull_meV_per_atom": 0, "magnetic_order": "none"}, "notes_on_the_results": {"notes": ["Within 1.5 eV of the Fermi level the density of states, per eV and atom and averaged over about 0.1 eV, is highest (1.02) at +0.85 eV. Within 1.5 eV of the Fermi level it is lowest (0.15) at +0.45 eV."]}, "run_times": {"this_property": ["Our DFT code, r²SCAN single point with density of states, 2 runs (11 atoms, 196 k-points, 1,014-point k-mesh for the density of states): 29 to 31 s each on 16 vCPUs (AMD EPYC).", "Of these, the runs added for the analysis of the shells (methods run: r²SCAN) used 8.3 vCPU-minutes.", "Of these, the runs added for the analysis of the Fermi level (methods run: r²SCAN) used 7.7 vCPU-minutes.", "A calculation may also rest on runs that weren't added for it."]}}